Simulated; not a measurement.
{"title": "Next cycle's ligand exchange, on β-Si₃N₄(0001) with 6.0 NH₂ and 6.0 NH per nm²: first HfCl₄ binds at N–H and loses Cl as HCl; then NH₃ replaces the grafted group's Cl with NH₂, releasing HCl (three times); and in this step TaCl₅ binds at the grafted group's N–H and loses Cl as HCl", "sort": "next cycle's ligand exchange", "process": "Steps of this sort occur in a precursor's half-cycle of atomic layer deposition. These molecules and this surface are one of many combinations that were calculated for comparison, and need not be a working process.", "equation": "Hf–N–H* + TaCl₅ → Hf–N–TaCl₄* + HCl", "notation": "A star marks what is bound to the surface. The atoms before a grafted atom count the surface's hydrogens that its ligands have taken, and it may be bonded to more.", "surface": "β-Si₃N₄(0001) with 6.0 NH₂ and 6.0 NH per nm², carrying the product of N–H* + HfCl₄ → N–HfCl₃* + HCl, and then of N–HfCl₃* + NH₃ → N–HfCl₂(NH₂)* + HCl, and then of N–HfCl₂(NH₂)* + NH₃ → N–HfCl(NH₂)₂* + HCl, and then of N–HfCl(NH₂)₂* + NH₃ → N–Hf(NH₂)₃* + HCl. Its Hf atom is bonded to one N and two NH₂ of the face's own", "molecules": ["HfCl₄, hafnium tetrachloride", "NH₃, ammonia", "TaCl₅, tantalum pentachloride", "HCl, hydrogen chloride"], "series": [{"series": "on β-Si₃N₄(0001) with 6.0 NH₂ and 6.0 NH per nm², at a grafted M–NH₂: TaCl₅ binds at N–H and loses Cl as HCl", "what_changes": "the hydroxide or amide that is grafted beneath", "here": "Hf(NH₂)₃"}], "method": {"slab": "The slab was cut from the bulk crystal, with five atomic planes. Its lowest layers are held at the bulk's places, and their cut bonds are capped with H. Its top was annealed with the learned potential PET-MAD-S 1.6, and r²SCAN+rVV10 then chose among several forms. The cell has r²SCAN+rVV10's own lattice constants. The crystal's own narrow channels run straight through the slab, to its held back. For this record DFT relaxed all but the 60 held atoms of the slab's 168 (HfSi₄₅N₇₂H₅₀), in a periodic cell of 13.16 by 13.16 Å at 120° (1.50 nm²) that is 27.5 Å high.", "dft": "Plane-wave PAW DFT in our DFT code, with a cutoff of 510 eV (around which the plane waves fade out), the Γ point alone, Gaussian smearing of 0.01 eV and a dipole correction. Each gas is one molecule in a box, at the same cutoff. Structures were converged on r²SCAN+rVV10's own forces, to 0.03 eV/Å unless a doubt says otherwise, by our optimiser, in which a learned potential only chooses the next point. Each energy is then a single point with a search for lower electronic states, magnetic ones included. The values in HSE06-D3(BJ), rev-vdW-DF2, RPBE and ωB97M-V are such single points on r²SCAN+rVV10's structures, and not those methods' own minima or saddles. RPBE has no dispersion term, so can put a state that dispersion binds, as it does a large adsorbed molecule, far too high.", "search": "Paths were searched with the potential PET-MAD (PET-MAD-S 1.6, learned from r²SCAN without spin), with D3(BJ) added. From 22 choices of reacting atoms it relaxed 287 poses with the bonds half made, tried to climb from 35 of them to saddles, and drove the bonds from 20 other starts, and found 43 paths, repeats included. The choices were of these sorts: at an NH₂ bonded to one Hf, with that group's own hydrogen; at an NH₂ bonded to one Hf, with the proton brought to an NH₂ bonded to one Hf; at an NH₂ bonded to one Hf, with the proton brought to an NH bonded to two Si; at an NH₂ bonded to one Hf, with the proton brought to an NH₂ bonded to one Si. A second learned potential made 167 further searches for saddles and relaxed 200 poses of the adsorbed gas. 8 of the lowest paths were then tried in DFT. The record gives one that runs downhill from the gas if there is one, and otherwise the lowest, preferring those without side reactions. Each saddle has a negative curvature in DFT, and was followed down on both sides. A lower path, or another reaction altogether, may exist. Any barrier between the gas and the path's start wasn't searched for in DFT.", "zero_point_terms": "They are harmonic, from the vibrations of 17 atoms at and around the reacting bonds, with all the others held. Each is for r²SCAN+rVV10's own states, and needn't suit a method whose value is between others.", "warnings": "The optimiser's points go through the program's interface for dynamics, which can warn of a trajectory's energy whenever the search jumps to an unrelated structure. A real change of electronic state at a given structure shows against its single point, and is then listed as a doubt."}, "known_errors": ["This sort of step missed our check against measurements. Against 4 measured apparent activation energies, of silanes with silica's OH and of water with Al–CH₃, with zero-point terms added, r²SCAN+rVV10 was off by 0.27 eV on average (31% of their mean size), and too low in 2. On the same structures the error was 0.26 eV (30%) in HSE06-D3(BJ), 0.28 eV (33%) in rev-vdW-DF2, 0.48 eV (56%) in RPBE. Of 5 differences over 0.3 eV between those cases, r²SCAN+rVV10 had the right sign in 3, and was off by 0.45 eV (55%) on average. One reference was measured in supercritical CO₂, and one is our slope through two measured rates. No barrier of a metal precursor, or on a nitride, was checked. As a rough test of energies, one molecule's ligand exchanges in r²SCAN+rVV10 released this share of a whole cycle's measured heat, which includes the film's condensation: 72% for Al₂O₃.", "In 97 random steps of this kind, searched with one potential, a second search with twice the tries found a path more than 0.1 eV lower, or one with no barrier, in 16, where barriers averaged 0.9 eV. Three slower ones hadn't ended, and neither search can find a mechanism that wasn't among its routes.", "On our structures, mostly of non-metals, VASP's single points repeated 133 of r²SCAN+rVV10's barriers to 0.008 eV on average (1% of their mean size), and 159 reaction energies to 0.012 eV (1%). A finer k-mesh moved such values by under 0.01 eV on average (under 1%), and by 0.17 eV at most.", "Energies are electronic ones, extrapolated to no smearing, with no zero-point, thermal or entropy terms and no spin–orbit coupling. They hold for this slab and coverage, and the slab's size wasn't varied for this case."], "doubts": ["Some of these results are doubtful; see the notes after them."], "reacting_bonds": {"site_and_mechanism": "at an NH₂ bonded to one Hf, with the proton brought to an NH₂ bonded to one Hf (as the search began, since a pair that it drew together doesn't meet on the path)", "bonds_to_form": ["Ta169–N163"], "bonds_to_break": ["N163–H164", "Ta169–Cl170"], "pairs_that_the_search_drew_together": ["H164–Cl170", "H164–N166"]}, "outcome": "Two saddles were found on the path. The path's largest rise is from the adsorbed complex to the products apart.", "values": [{"quantity": "barrier"}, {"quantity": "saddle's energy from the gas", "definition": "The energy of saddle 1 less that of the reactants apart. It's negative where the saddle lies below the gas's level.", "eV": {"r²SCAN+rVV10": -2.02, "HSE06-D3(BJ)": -2.12, "rev-vdW-DF2": -1.76, "RPBE": -0.67, "ωB97M-V": -2.01}, "agreement": "The slab's 4 methods with dispersion agree on the sign, and span 0.36 eV, or 18% of r²SCAN+rVV10's value. RPBE, without dispersion, has the same sign as r²SCAN+rVV10.", "zero_point_term_to_add_eV": {"r²SCAN+rVV10": -0.06}}, {"quantity": "reverse barrier"}, {"quantity": "largest rise", "definition": "Each method's own largest rise from one state to a later one, between the reactants and the products, among the states that it calculated. In r²SCAN+rVV10 it's from the adsorbed complex to the products apart.", "eV": {"r²SCAN+rVV10": 1.8, "HSE06-D3(BJ)": 1.76, "rev-vdW-DF2": 1.62, "RPBE": 1.12, "ωB97M-V": 1.7}, "agreement": "The slab's 4 methods with dispersion span 0.18 eV, or 10% of r²SCAN+rVV10's value.", "zero_point_term_to_add_eV": {"r²SCAN+rVV10": -0.27}}, {"quantity": "adsorption energy", "definition": "The energy of the adsorbed complex less that of the reactants apart. It's negative where the gas binds. The value includes a change of the surface's own, in which N151–H154 and N160–H162 parted. Only places near the reacting sites were searched.", "eV": {"r²SCAN+rVV10": -2.68, "HSE06-D3(BJ)": -2.82, "rev-vdW-DF2": -2.32, "RPBE": -0.91, "ωB97M-V": -2.82}, "agreement": "The slab's 4 methods with dispersion agree on the sign, and span 0.50 eV, or 19% of r²SCAN+rVV10's value. RPBE, without dispersion, has the same sign as r²SCAN+rVV10.", "zero_point_term_to_add_eV": {"r²SCAN+rVV10": 0.13}}, {"quantity": "reaction energy", "definition": "The energy of the products apart less that of the reactants apart. It's negative where the step releases energy. The surface after was relaxed from this path's end, and may not be in its lowest form.", "eV": {"r²SCAN+rVV10": -0.87, "HSE06-D3(BJ)": -1.05, "rev-vdW-DF2": -0.75, "RPBE": -0.17, "ωB97M-V": -1.11}, "agreement": "The slab's 4 methods with dispersion agree on the sign, and span 0.36 eV, or 41% of r²SCAN+rVV10's value. RPBE, without dispersion, has the same sign as r²SCAN+rVV10.", "zero_point_term_to_add_eV": {"r²SCAN+rVV10": -0.14}}, {"quantity": "reaction energy to the lowest product found", "definition": "The same equation's energy, to the lowest product of a separate search over sites and conformers, which a learned potential proposed and DFT relaxed. No path to that product was calculated. This case's series take this value. Its route or site, before it relaxed: at an NH₂ bonded to one Hf, with the proton brought to an NH₂ bonded to one Hf. In it N163 is bonded to H165, Ta169 and Hf159; N166 is bonded to H167, H168, Ta169 and Hf159; Ta169 is bonded to N163, N166, Cl173, Cl171, Cl174 and Cl172.", "eV": {"r²SCAN+rVV10": -1.41, "HSE06-D3(BJ)": -1.62, "rev-vdW-DF2": -1.2, "RPBE": -0.34, "ωB97M-V": -1.64}, "agreement": "The slab's 4 methods with dispersion agree on the sign, and span 0.44 eV, or 31% of r²SCAN+rVV10's value. RPBE, without dispersion, has the same sign as r²SCAN+rVV10."}, {"quantity": "reaction energy before anything leaves", "definition": "The energy of the path's end less that of the reactants apart. At the path's end the acid is a salt, with its proton on N166, 3.5 Å from the halide.", "eV": {"r²SCAN+rVV10": -2.61, "HSE06-D3(BJ)": -2.81, "rev-vdW-DF2": -2.37, "RPBE": -1.29, "ωB97M-V": -2.77}, "agreement": "The slab's 4 methods with dispersion agree on the sign, and span 0.44 eV, or 17% of r²SCAN+rVV10's value. RPBE, without dispersion, has the same sign as r²SCAN+rVV10.", "zero_point_term_to_add_eV": {"r²SCAN+rVV10": 0.08}}, {"quantity": "desorption energy of what leaves", "definition": "The energy of the products apart less that of the path's end. It includes the surface's relaxation afterwards, and no barrier to it was searched for. At the path's end the acid is a salt, with its proton on N166, 3.5 Å from the halide.", "eV": {"HSE06-D3(BJ)": 1.75, "rev-vdW-DF2": 1.62, "RPBE": 1.12, "ωB97M-V": 1.66}, "zero_point_term_to_add_eV": {"r²SCAN+rVV10": -0.21}}], "notes": ["Where two minima follow each other on the path, the saddle between them wasn't located. They can differ in conformation or in bonding."], "states": {"about": "All of these are r²SCAN+rVV10's, unless a key names another method. An atom's number is its place in the cell, and a bonded neighbour is any atom within about 1.3 times the sum of the covalent radii, which at a saddle can be a mere contact. Energies count from the surface before the step, with any arriving gas far away. An imaginary wavenumber is from DFT's curvature along a direction that the optimiser's model gave, so its size is a lower limit. Stiff vibrations are the harmonic ones above 1300 cm⁻¹, of the atoms around the reacting bonds alone. A slab's gap and edges are those of the whole thin slab at its k-points, surface states and underside included, so they aren't the material's own. Where a molecule has no bound empty level, its LUMO is a state of its box. The dipole is the whole cell's, and is positive where its positive end is on top.", "in_order": [{"state": "the surface before the step", "is": "a minimum", "lengths_Å": {"N163–H164": 1.01, "H164–N166": 3.31}, "bonded_neighbours_Å": {"N163": "H165 1.01, H164 1.01, Hf159 2.09", "H164": "N163 1.01", "N166": "H168 1.01, H167 1.01, Hf159 2.11"}, "bader_charges_e": {"N163": -1.3, "H164": 0.34, "N166": -1.3}, "gap_eV": {"r²SCAN+rVV10": 3.63, "HSE06-D3(BJ)": 4.18}, "band_edges_from_the_vacuum_eV": {"r²SCAN+rVV10": {"highest_filled": -4.54, "lowest_empty": -0.9}, "HSE06-D3(BJ)": {"highest_filled": -5.14, "lowest_empty": -0.95}}, "dipole_e_Å": 0.51}, {"state": "the arriving gas", "is": "a molecule of TaCl₅", "lengths_Å": {"Ta169–Cl170": 2.27}, "bonded_neighbours_Å": {"Ta169": "Cl170 2.27, Cl172 2.27, Cl171 2.27, Cl174 2.32, Cl173 2.32", "Cl170": "Ta169 2.27"}, "bader_charges_e": {"Ta169": 2.56, "Cl170": -0.5}, "homo_lumo_gap_eV": {"r²SCAN+rVV10": 3.79, "HSE06-D3(BJ)": 4.69}}, {"state": "the adsorbed complex", "is": "a minimum off the path, the lowest that was found with the gas whole, which may lie at another site", "energy_eV": -2.68, "lengths_Å": {"Ta169–Cl170": 2.36, "Ta169–N160": 1.94, "Cl172–Hf159": 2.82}, "bonded_neighbours_Å": {"Hf159": "N163 2.06, N97 2.17, N160 2.22, N143 2.28, N166 2.33, N133 2.36, Cl172 2.82", "N160": "H161 1.02, Ta169 1.94, Hf159 2.22", "Ta169": "N160 1.94, Cl170 2.36, Cl171 2.37, Cl173 2.37, Cl174 2.44, Cl172 2.45", "Cl170": "Ta169 2.36", "Cl172": "Ta169 2.45, Hf159 2.82"}, "bader_charges_e": {"Hf159": 2.56, "N160": -1.43, "Ta169": 2.65, "Cl170": -0.61, "Cl172": -0.64, "sum over the atoms from the gas": -0.47}, "gap_eV": {"r²SCAN+rVV10": 2.17, "HSE06-D3(BJ)": 3.1}, "dipole_e_Å": -0.96, "other_bonds_since_the_reactants": "N151–H162, H154–N166, Hf159–Cl172 and N160–Ta169 formed, and N151–H154 and N160–H162 parted"}, {"state": "the path's start", "is": "a minimum", "energy_eV": -2.27, "lengths_Å": {"Ta169–N163": 2.14, "N163–H164": 1.02, "Ta169–Cl170": 2.33, "H164–Cl170": 3.03, "H164–N166": 2.18}, "other_bonds_since_the_reactants": "N151–Hf159 formed"}, {"state": "saddle 1", "is": "a saddle", "energy_eV": -2.02, "lengths_Å": {"Ta169–N163": 2.03, "N163–H164": 1.23, "Ta169–Cl170": 2.33, "H164–Cl170": 3.36, "H164–N166": 1.37}, "angles_deg": {"H164–N163–Ta169": 116, "Cl170–Ta169–N163": 89}, "imaginary_wavenumber_per_cm": 977, "stiff_vibrations_per_cm": [1508, 1580, 1584, 3447, 3457, 3472, 3502, 3595], "bonded_neighbours_Å": {"N163": "H165 1.02, H164 1.23, Ta169 2.03, Hf159 2.31", "H164": "N163 1.23, Hf159 2.26", "N166": "H168 1.01, H167 1.01, Hf159 2.25", "Ta169": "N163 2.03, Cl174 2.31, Cl170 2.33, Cl171 2.35, Cl173 2.46, Cl172 2.48", "Cl170": "Ta169 2.33"}, "bader_charges_e": {"N163": -1.42, "H164": 0.48, "N166": -1.28, "Ta169": 2.66, "Cl170": -0.57}, "gap_eV": {"r²SCAN+rVV10": 2.51, "HSE06-D3(BJ)": 3.41}, "dipole_e_Å": -1.12, "other_bonds_since_the_reactants": "N151–Hf159 formed"}, {"state": "intermediate 1", "is": "a minimum", "energy_eV": -2.61, "lengths_Å": {"Ta169–N163": 1.96, "N163–H164": 2.67, "Ta169–Cl170": 2.36, "H164–Cl170": 3.9, "H164–N166": 1.02}, "other_bonds_since_the_reactants": "N151–Hf159 formed"}, {"state": "intermediate 2", "is": "a minimum", "energy_eV": -2.62, "lengths_Å": {"Ta169–N163": 1.97, "N163–H164": 2.41, "Ta169–Cl170": 2.37, "H164–Cl170": 4.16, "H164–N166": 1.03}, "other_bonds_since_the_reactants": "N151–Hf159 formed"}, {"state": "saddle 2", "is": "a saddle", "energy_eV": -2.22, "lengths_Å": {"Ta169–N163": 1.87, "N163–H164": 2.42, "Ta169–Cl170": 3.24, "H164–Cl170": 3.89, "H164–N166": 1.02}, "angles_deg": {"H164–N163–Ta169": 98, "Cl170–Ta169–N163": 65}, "imaginary_wavenumber_per_cm": 78, "stiff_vibrations_per_cm": [1635, 1671, 2903, 3366, 3496, 3498, 3508, 3560], "bonded_neighbours_Å": {"N163": "H165 1.05, Ta169 1.87, Hf159 2.16", "H164": "N166 1.02", "N166": "H168 1.01, H167 1.02, H164 1.02, Hf159 2.38", "Ta169": "N163 1.87, Cl172 2.30, Cl171 2.32, Cl174 2.37, Cl173 2.43", "Cl170": "none"}, "bader_charges_e": {"N163": -1.44, "H164": 0.44, "N166": -1.14, "Ta169": 2.58, "Cl170": -0.77}, "gap_eV": {"r²SCAN+rVV10": 2.33, "HSE06-D3(BJ)": 3.27}, "dipole_e_Å": -0.9, "other_bonds_since_the_reactants": "N151–Hf159 formed"}, {"state": "the path's end", "is": "a minimum", "energy_eV": -2.61, "lengths_Å": {"Ta169–N163": 1.83, "N163–H164": 2.52, "Ta169–Cl170": 4.22, "H164–Cl170": 3.51, "H164–N166": 1.02}, "stiff_vibrations_per_cm": [1642, 1659, 2596, 3384, 3490, 3494, 3507, 3552], "bonded_neighbours_Å": {"N163": "H165 1.07, Ta169 1.83, Hf159 2.28", "H164": "N166 1.02", "N166": "H168 1.01, H164 1.02, H167 1.02, Hf159 2.39", "Ta169": "N163 1.83, Cl171 2.28, Cl174 2.37, Cl173 2.38, Cl172 2.40", "Cl170": "none"}, "bader_charges_e": {"N163": -1.41, "H164": 0.41, "N166": -1.14, "Ta169": 2.54, "Cl170": -0.78}, "gap_eV": {"r²SCAN+rVV10": 2.11, "HSE06-D3(BJ)": 3.03}, "dipole_e_Å": -0.62, "other_bonds_since_the_reactants": "N151–Hf159 formed"}, {"state": "the surface after the step", "is": "a minimum", "lengths_Å": {"Ta169–N163": 1.83}, "stiff_vibrations_per_cm": [1571, 3474, 3511, 3514, 3549, 3593], "bonded_neighbours_Å": {"N163": "H165 1.02, Ta169 1.83, Hf159 2.33", "N166": "H168 1.01, H167 1.01, Hf159 2.11", "Ta169": "N163 1.83, Cl171 2.30, Cl174 2.33, Cl172 2.40, Cl173 2.40"}, "bader_charges_e": {"N163": -1.34, "N166": -1.31, "Ta169": 2.56}, "gap_eV": {"r²SCAN+rVV10": 2.06, "HSE06-D3(BJ)": 2.99}, "band_edges_from_the_vacuum_eV": {"r²SCAN+rVV10": {"highest_filled": -5.78, "lowest_empty": -3.72}, "HSE06-D3(BJ)": {"highest_filled": -6.39, "lowest_empty": -3.4}}, "dipole_e_Å": -0.53, "other_bonds_since_the_reactants": "N151–Hf159 formed"}, {"state": "the leaving gas", "is": "a molecule of HCl", "lengths_Å": {"H164–Cl170": 1.28}, "stiff_vibrations_per_cm": [2971], "bonded_neighbours_Å": {"H164": "Cl170 1.28", "Cl170": "H164 1.28"}, "bader_charges_e": {"H164": 0.29, "Cl170": -0.29}, "homo_lumo_gap_eV": {"r²SCAN+rVV10": 7.77, "HSE06-D3(BJ)": 8.29}}]}, "structures": {"about": "Positions in Å of the reacting groups and the atoms that hold them, with the vacuum along +z. The slab is periodic in its plane, so two bonded atoms may be printed a cell apart. The minima and saddles are r²SCAN+rVV10's.", "the path's start": "Hf159 -0.48 10.29 15.07; N163 -0.67 8.75 16.89; H164 -0.03 9.35 17.41; H165 -0.10 7.97 16.58; N166 1.01 11.00 16.45; H167 0.73 11.62 17.20; H168 1.79 10.46 16.81; Ta169 -2.05 7.98 18.34; Cl170 -0.20 7.15 19.49; Cl171 -3.46 6.92 19.85; Cl172 -4.00 8.74 17.12; Cl173 -2.05 6.08 16.86; Cl174 -1.93 10.06 19.32", "saddle 1": "Hf159 -0.56 10.26 15.02; N163 -0.59 8.76 16.78; H164 0.16 9.69 17.08; H165 0.00 7.99 16.48; N166 0.76 10.87 16.74; H167 0.45 11.55 17.42; H168 1.76 10.78 16.83; Ta169 -1.82 8.08 18.25; Cl170 0.04 7.20 19.35; Cl171 -3.21 6.99 19.79; Cl172 -3.89 8.82 17.11; Cl173 -1.99 6.09 16.80; Cl174 -1.75 10.15 19.25", "saddle 2": "Hf159 -0.48 10.13 15.05; N163 -0.26 8.50 16.45; H164 1.04 10.26 17.48; H165 0.62 7.98 16.22; N166 0.92 11.00 16.78; H167 0.43 11.74 17.27; H168 1.84 11.34 16.55; Ta169 -0.77 7.61 18.02; Cl170 2.00 6.57 16.68; Cl171 -0.14 5.76 19.28; Cl172 -2.69 8.69 18.67; Cl173 -2.16 6.07 16.76; Cl174 0.52 8.99 19.45", "the path's end": "Hf159 -0.48 10.16 15.02; N163 -0.37 8.52 16.61; H164 1.47 10.16 17.15; H165 0.52 7.93 16.55; N166 0.83 10.91 16.88; H167 0.16 10.96 17.65; H168 1.36 11.77 16.89; Ta169 -1.51 8.02 17.96; Cl170 2.23 6.81 16.43; Cl171 -0.27 6.87 19.50; Cl172 -3.73 8.74 17.42; Cl173 -2.21 5.94 17.03; Cl174 -1.41 9.97 19.30"}, "notes_on_the_results": {"doubts": ["The prepared surface is metastable. A lowest product may gain by that same move.", "The path's start lies 0.40 eV above the adsorbed complex. No path up to it was converged, so a higher saddle may lie there. Or a much easier way may start from that complex.", "By the adsorbed complex, N151–H154 and N160–H162 parted too. The equation doesn't show that, and the energies include it.", "This path's product lies 0.5 eV above the lowest that was found in r²SCAN+rVV10, so the rise to it is this path's alone, and the step's may be far lower."]}, "run_times": ["search for the lowest product with the learned potential PET-MAD and D3(BJ), 5 runs (164 to 174 atoms): 511 to 1,324 s each on 16 vCPUs (AMD EPYC, Intel Xeon).", "first guesses at the step's saddles with the learned potential PET-MAD and D3(BJ), 5 runs (164 to 174 atoms): 559 to 988 s each on 16 vCPUs (AMD EPYC).", "relaxations with a learned potential, and not DFT, 6 runs (162 to 174 atoms): 27 to 61 s each on one shared H100.", "checks of the proposed structures with the learned potential PET-MAD and D3(BJ), 6 runs (164 to 174 atoms): 43 to 494 s each on 8 vCPUs (AMD EPYC, Intel Xeon).", "r²SCAN+rVV10 relaxation in our DFT code, with the learned potential PET-MAD choosing the steps, 29 runs (159 to 174 atoms): 32 to 456 s each on 16 vCPUs (AMD EPYC, Intel Xeon).", "r²SCAN+rVV10 single point in our DFT code, with a search for lower electronic states, 35 runs (159 to 174 atoms): 38 to 577 s each on 16 vCPUs (AMD EPYC, AMD EPYC 9755, Intel Xeon, Intel Xeon 6975P-C).", "r²SCAN+rVV10 relaxation of a molecule in our DFT code, with the learned potential PET-MAD choosing the steps, 4 runs (2 to 6 atoms): 14 to 19 s each on 8 vCPUs (AMD EPYC, Intel Xeon).", "r²SCAN+rVV10 single point of a molecule in our DFT code, with a search for lower electronic states, 4 runs (2 to 6 atoms): 14 to 31 s each on 8 vCPUs (AMD EPYC, Intel Xeon).", "search for the step's paths with the learned potential PET-MAD and D3(BJ) (174 atoms): 14,640 s on 16 vCPUs (AMD EPYC).", "searches for saddles and their ends with a learned potential, and not DFT, 3 runs (174 atoms): 26 to 388 s each on one shared H100.", "turning groups about their bonds, with no energies: 4 s on 4 vCPUs (AMD EPYC).", "r²SCAN+rVV10 search for saddles and their ends in our DFT code, with the learned potential PET-MAD choosing the steps (174 atoms): 1,771 s on 16 vCPUs (AMD EPYC).", "rev-vdW-DF2 single point in our DFT code, with a search for lower electronic states, 2 runs (168 to 172 atoms): 40 to 64 s each on 16 vCPUs (AMD EPYC).", "RPBE single point in our DFT code, with a search for lower electronic states, 2 runs (168 to 172 atoms): 47 to 78 s each on 16 vCPUs (Intel Xeon).", "HSE06-D3(BJ) single point in our DFT code, with a search for lower electronic states, 2 runs (168 to 172 atoms): 351 to 537 s each on 16 vCPUs (Intel Xeon).", "ωB97M-V single point in our DFT code, with a search for lower electronic states, 2 runs (168 to 172 atoms): 1,852 to 2,412 s each on 16 vCPUs (Intel Xeon).", "rev-vdW-DF2 single point of a molecule in our DFT code, with a search for lower electronic states, 2 runs (2 to 6 atoms): 30 to 35 s each on 8 vCPUs (AMD EPYC 9755, Intel Xeon).", "RPBE single point of a molecule in our DFT code, with a search for lower electronic states, 2 runs (2 to 6 atoms): 19 to 20 s each on 8 vCPUs (AMD EPYC 9755, Intel Xeon).", "HSE06-D3(BJ) single point of a molecule in our DFT code, with a search for lower electronic states, 2 runs (2 to 6 atoms): 33 to 77 s each on 8 vCPUs (Intel Xeon).", "ωB97M-V single point of a molecule in our DFT code, with a search for lower electronic states, 2 runs (2 to 6 atoms): 76 to 143 s each on 8 vCPUs (Intel Xeon).", "rev-vdW-DF2 single points on 5 structures in our DFT code, with a search for lower electronic states (174 atoms): 611 s on 16 vCPUs (Intel Xeon).", "RPBE single points on 5 structures in our DFT code, with a search for lower electronic states (174 atoms): 316 s on 16 vCPUs (Intel Xeon).", "HSE06-D3(BJ) single points on 5 structures in our DFT code, with a search for lower electronic states (174 atoms): 1,038 s on 16 vCPUs (AMD EPYC).", "ωB97M-V single points on 5 structures in our DFT code, with a search for lower electronic states (174 atoms): 4,303 s on 16 vCPUs (AMD EPYC 9R45).", "r²SCAN+rVV10 force constants by finite differences in our DFT code, 6 runs (168 to 174 atoms): 833 to 1,690 s each on 16 vCPUs (AMD EPYC, Intel Xeon).", "r²SCAN+rVV10 force constants by finite differences in our DFT code, 2 runs (2 to 6 atoms): 60 to 255 s each on 8 vCPUs (AMD EPYC 9755, Intel Xeon)."]}